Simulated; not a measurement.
{"material": "amorphous Al₀.₅Si₀.₅N₁.₁₇ on GaN", "family": "amorphous insulators on GaN and silicon carbide", "design": {"channel": "GaN", "host": "Si", "guest": "Al", "share": 0.5, "nitrogen": 1}, "what": "one cell of amorphous Al₀.₅Si₀.₅N₁.₁₇", "formula": "Al30N70Si30", "method": "Quenched from the melt with the learned potential PET-MAD, which also gave the vibrations, and relaxed with its cell in r²SCAN (our DFT code). The gap with vibrations is from one snapshot, so its difference from the gap at rest is noisy. A gap is at Γ. It passes over one filled level for every 20 anions, and up to as many empty ones that are spread over fewer than ten atoms. The optical permittivity is from r²SCAN in VASP.", "check_against_measurements": {"summary": "Barriers for holes were compared with 18 photoemission values from three groups, mostly of simple oxides on GaN. A change of insulator within one group's values was 0.63 eV off, against 1.03 eV for predicting no change, but among the metal oxides alone it was hardly better than predicting no change. Barriers for electrons failed the same check (1.6 eV off, no better than no change), and oxynitrides, the interface's own dipole and the other properties are unchecked.", "properties": {"barrier for holes": {"bar": "missed, with an error in a change of 0.63 eV, where 0.5 was allowed and predicting no change gives 1.03", "least_change_taken_as_resolved": "0.65 eV"}}, "failed": {"barrier for electrons": "an error in a change of 1.63 eV, against a bar of 0.50 and 1.60 for predicting no change"}}, "known_limit": "Against 12 measured cases on GaN and SiC, ten of this method's conduction edges were within about 0.8 eV, as often high as low. MgO's was about 3 eV too low, and that of an oxide of Al and Ti 1.5 eV too high. So a change in the barrier for electrons between insulators was no better than predicting none.", "caveats": ["By our own rule, a cell is partly crystallised if its cations' strongest Bragg peak is over half a perfect crystal's. Glassy ones have 0.15 to 0.4 of it, and some lie between.", "The hybrid's gaps of these glasses can miss those of real films by about 2 eV either way. Silica's is 9.9 eV against a measured 8.9 (Afanas'ev and Stesmans, 2000), and MgO's barriers on GaN are 2.3 eV for holes and 0.1 for electrons, against a measured 1.2 and 2.8 (Supardan and colleagues, 2019)."], "quench_ps": 13.8, "partly_crystallised": false, "density_g_cm3": 2.888, "optical_permittivity_zz": 4.072, "gap_ev": {"r2scan": 2.783, "hse06": 3.616, "dielectric_dependent_pbe0": 4.323, "dielectric_dependent_pbe0_with_vibrations": 4.163}, "cations": {"Al": {"anions_around": 4.033, "median_bond_angstrom": 1.904}, "Si": {"anions_around": 3.9, "median_bond_angstrom": 1.734}}, "largest_force_left_ev_angstrom": 0.015, "structure_from_learned_potential": {"lattice_angstrom": [[11.526, 0.0, 0.0], [0.0, 11.526, 0.0], [0.0, 0.0, 11.526]], "sites_fractional": [["N", 0.4827, 0.8723, 0.0714], ["N", 0.7543, 0.3171, 0.2963], ["Al", 0.2267, 0.8017, 0.609], ["N", 0.9858, 0.1411, 0.9851], ["N", 0.1134, 0.7126, 0.8902], ["Al", 0.65, 0.2448, 0.1937], ["N", 0.406, 0.1453, 0.7794], ["Si", 0.0173, 0.3957, 0.5016], ["N", 0.7608, 0.3287, 0.5641], ["Al", 0.6444, 0.7666, 0.6591], ["N", 0.6295, 0.1232, 0.6898], ["Al", 0.139, 0.4133, 0.7829], ["N", 0.5072, 0.3481, 0.6566], ["Al", 0.9778, 0.62, 0.184], ["N", 0.739, 0.2066, 0.0569], ["Al", 0.1025, 0.018, 0.0063], ["N", 0.013, 0.1148, 0.7336], ["Si", 0.6846, 0.884, 0.4772], ["Al", 0.0897, 0.0191, 0.5487], ["N", 0.1929, 0.2256, 0.3076], ["Al", 0.7832, 0.6236, 0.9971], ["Al", 0.7219, 0.0624, 0.9771], ["Al", 0.1321, 0.7311, 0.0524], ["Al", 0.352, 0.8121, 0.0076], ["N", 0.2435, 0.505, 0.882], ["N", 0.382, 0.8633, 0.5928], ["Al", 0.4827, 0.3595, 0.4805], ["N", 0.1869, 0.0388, 0.8759], ["N", 0.9255, 0.4999, 0.2681], ["Si", 0.43, 0.3537, 0.1363], ["Al", 0.1966, 0.5678, 0.4308], ["N", 0.1342, 0.1686, 0.5263], ["N", 0.5333, 0.5097, 0.4332], ["N", 0.1417, 0.8738, 0.3258], ["N", 0.7841, 0.903, 0.3531], ["N", 0.1253, 0.7082, 0.5087], ["Si", 0.5365, 0.6577, 0.885], ["N", 0.0039, 0.3351, 0.6369], ["Si", 0.1974, 0.6287, 0.801], ["Al", 0.5675, 0.7329, 0.1144], ["Si", 0.5546, 0.1456, 0.8126], ["Si", 0.8346, 0.6323, 0.7372], ["N", 0.3873, 0.2206, 0.154], ["Si", 0.8863, 0.0073, 0.3911], ["Si", 0.3223, 0.0418, 0.8347], ["Si", 0.2424, 0.1997, 0.1688], ["Al", 0.5065, 0.924, 0.2229], ["N", 0.4105, 0.8597, 0.3381], ["N", 0.7143, 0.6277, 0.6492], ["N", 0.5807, 0.7605, 0.4901], ["N", 0.622, 0.0707, 0.2464], ["N", 0.9796, 0.9323, 0.4771], ["N", 0.349, 0.2819, 0.5079], ["Si", 0.3745, 0.5299, 0.9417], ["Al", 0.3522, 0.2594, 0.6666], ["Si", 0.9142, 0.1452, 0.8464], ["N", 0.2722, 0.7574, 0.1301], ["N", 0.5733, 0.9804, 0.4578], ["N", 0.1788, 0.0615, 0.1432], ["N", 0.8704, 0.4933, 0.7628], ["Si", 0.794, 0.2657, 0.4345], ["N", 0.9492, 0.7139, 0.3392], ["Si", 0.7192, 0.9539, 0.2181], ["N", 0.6372, 0.6777, 0.9847], ["Si", 0.9854, 0.7625, 0.8268], ["Al", 0.6566, 0.5969, 0.5024], ["Si", 0.731, 0.3134, 0.9509], ["N", 0.11, 0.5848, 0.1118], ["Si", 0.3992, 0.81, 0.7346], ["Si", 0.0916, 0.9647, 0.2177], ["N", 0.9605, 0.2735, 0.1655], ["Al", 0.6067, 0.5018, 0.2791], ["N", 0.0352, 0.3939, 0.9324], ["N", 0.2935, 0.7101, 0.7243], ["N", 0.9516, 0.7159, 0.6842], ["N", 0.5834, 0.2343, 0.4434], ["N", 0.4042, 0.6736, 0.9536], ["N", 0.7844, 0.1128, 0.4329], ["N", 0.499, 0.5128, 0.8531], ["N", 0.8454, 0.2838, 0.8407], ["Si", 0.8908, 0.3623, 0.2625], ["N", 0.7416, 0.6076, 0.3631], ["Al", 0.7394, 0.0164, 0.7081], ["Al", 0.6303, 0.2457, 0.5979], ["Al", 0.7865, 0.7449, 0.2709], ["Si", 0.4673, 0.8768, 0.4745], ["N", 0.8067, 0.0488, 0.8452], ["N", 0.3769, 0.9054, 0.8558], ["N", 0.3523, 0.4727, 0.0814], ["N", 0.9544, 0.5342, 0.5109], ["N", 0.5401, 0.7717, 0.782], ["Al", 0.347, 0.6106, 0.1762], ["Si", 0.042, 0.2768, 0.0329], ["N", 0.2097, 0.2836, 0.7312], ["Al", 0.8848, 0.1323, 0.1202], ["N", 0.5649, 0.3804, 0.179], ["N", 0.9894, 0.9054, 0.8659], ["Al", 0.0383, 0.2029, 0.3032], ["N", 0.1469, 0.9274, 0.6619], ["N", 0.8557, 0.7099, 0.1186], ["N", 0.5795, 0.0482, 0.9183], ["Al", 0.5282, 0.9068, 0.9212], ["Si", 0.627, 0.1044, 0.3988], ["N", 0.9451, 0.3031, 0.4002], ["Al", 0.4647, 0.6536, 0.3719], ["N", 0.3032, 0.636, 0.3389], ["N", 0.5092, 0.6263, 0.2199], ["Si", 0.542, 0.3928, 0.7879], ["N", 0.1228, 0.55, 0.6985], ["Si", 0.8895, 0.5823, 0.385], ["Si", 0.2206, 0.2717, 0.4438], ["Si", 0.0348, 0.6239, 0.607], ["Al", 0.1714, 0.4581, 0.0334], ["Si", 0.0958, 0.223, 0.6615], ["Si", 0.8975, 0.4255, 0.8883], ["N", 0.156, 0.4162, 0.4537], ["Al", 0.9005, 0.8536, 0.0366], ["N", 0.804, 0.98, 0.0961], ["N", 0.7334, 0.8903, 0.6158], ["Al", 0.8554, 0.3584, 0.6831], ["Al", 0.2733, 0.7953, 0.2868], ["N", 0.8543, 0.7012, 0.8753], ["N", 0.0503, 0.8812, 0.0944], ["N", 0.6475, 0.8264, 0.2151], ["Si", 0.0829, 0.9838, 0.781], ["N", 0.5996, 0.29, 0.8727], ["N", 0.7863, 0.4511, 0.9856], ["N", 0.1786, 0.2974, 0.072], ["N", 0.9693, 0.0553, 0.27], ["Si", 0.0412, 0.8068, 0.4137]]}, "structure_after_r2scan": {"lattice_angstrom": [[12.091, -0.042, -0.043], [-0.042, 11.197, -0.143], [-0.043, -0.143, 11.181]], "sites_fractional": [["N", 0.486, 0.8747, 0.0765], ["N", 0.7555, 0.3217, 0.2871], ["Al", 0.2334, 0.8094, 0.606], ["N", 0.9832, 0.1359, 0.9782], ["N", 0.113, 0.7142, 0.8966], ["Al", 0.6564, 0.236, 0.1846], ["N", 0.4134, 0.1503, 0.7787], ["Si", 0.02, 0.4022, 0.497], ["N", 0.7552, 0.3619, 0.5565], ["Al", 0.6298, 0.7505, 0.6531], ["N", 0.6373, 0.128, 0.6812], ["Al", 0.1348, 0.4126, 0.784], ["N", 0.5083, 0.3478, 0.6529], ["Al", 0.9729, 0.6263, 0.1896], ["N", 0.7464, 0.1993, 0.0493], ["Al", 0.0918, 0.0033, 0.9848], ["N", 0.0176, 0.1222, 0.725], ["Si", 0.6755, 0.874, 0.4756], ["Al", 0.1135, 0.0142, 0.5002], ["N", 0.1876, 0.227, 0.2949], ["Al", 0.7757, 0.6194, 0.0024], ["Al", 0.731, 0.0503, 0.9653], ["Al", 0.1333, 0.7297, 0.0619], ["Al", 0.354, 0.8177, 0.0201], ["N", 0.2394, 0.5085, 0.8896], ["N", 0.3843, 0.8689, 0.5974], ["Al", 0.4795, 0.3507, 0.4784], ["N", 0.1943, 0.0543, 0.8683], ["N", 0.9226, 0.5033, 0.2711], ["Si", 0.421, 0.3353, 0.1309], ["Al", 0.2008, 0.5775, 0.433], ["N", 0.1261, 0.1763, 0.5039], ["N", 0.5473, 0.4955, 0.4369], ["N", 0.1426, 0.8929, 0.3425], ["N", 0.7809, 0.9022, 0.357], ["N", 0.1244, 0.713, 0.5126], ["Si", 0.5287, 0.6505, 0.8899], ["N", 0.0034, 0.34, 0.6336], ["Si", 0.1961, 0.6329, 0.8053], ["Al", 0.5631, 0.7284, 0.1181], ["Si", 0.5594, 0.1437, 0.8044], ["Si", 0.8367, 0.6455, 0.7466], ["N", 0.3703, 0.2007, 0.1347], ["Si", 0.8831, 0.0068, 0.3981], ["Si", 0.3251, 0.0502, 0.8375], ["Si", 0.2314, 0.1904, 0.1542], ["Al", 0.5099, 0.9362, 0.2289], ["N", 0.4048, 0.8947, 0.3396], ["N", 0.7128, 0.6179, 0.6676], ["N", 0.5628, 0.763, 0.4895], ["N", 0.6286, 0.0716, 0.2432], ["N", 0.9767, 0.9373, 0.4837], ["N", 0.3446, 0.2847, 0.4984], ["Si", 0.3666, 0.5271, 0.951], ["Al", 0.3484, 0.2599, 0.6631], ["Si", 0.9187, 0.1379, 0.8352], ["N", 0.271, 0.759, 0.1399], ["N", 0.5791, 0.9831, 0.4592], ["N", 0.1647, 0.0502, 0.1302], ["N", 0.8791, 0.5056, 0.7707], ["Si", 0.7964, 0.2753, 0.4289], ["N", 0.9548, 0.719, 0.3406], ["Si", 0.7182, 0.9484, 0.2174], ["N", 0.6346, 0.6697, 0.9842], ["Si", 0.9946, 0.7749, 0.8337], ["Al", 0.6904, 0.5294, 0.5202], ["Si", 0.7384, 0.3083, 0.9429], ["N", 0.1018, 0.5849, 0.1225], ["Si", 0.3967, 0.8109, 0.7386], ["Si", 0.0807, 0.9626, 0.2144], ["N", 0.9616, 0.2726, 0.1622], ["Al", 0.59, 0.4825, 0.2736], ["N", 0.0337, 0.394, 0.9296], ["N", 0.2893, 0.7146, 0.7273], ["N", 0.9524, 0.723, 0.6915], ["N", 0.5861, 0.2377, 0.4402], ["N", 0.4068, 0.6726, 0.9686], ["N", 0.7841, 0.12, 0.4382], ["N", 0.4825, 0.5041, 0.8587], ["N", 0.8483, 0.2828, 0.8318], ["Si", 0.8894, 0.3642, 0.2558], ["N", 0.7532, 0.6132, 0.393], ["Al", 0.7326, 0.009, 0.7052], ["Al", 0.6338, 0.2579, 0.5958], ["Al", 0.7726, 0.7369, 0.2827], ["Si", 0.4665, 0.8885, 0.4767], ["N", 0.8164, 0.0381, 0.8339], ["N", 0.3765, 0.9108, 0.865], ["N", 0.349, 0.4661, 0.0929], ["N", 0.9572, 0.5393, 0.5172], ["N", 0.5297, 0.7653, 0.7839], ["Al", 0.3552, 0.6129, 0.1902], ["Si", 0.0402, 0.2728, 0.0282], ["N", 0.2076, 0.2856, 0.7173], ["Al", 0.8876, 0.1256, 0.1158], ["N", 0.5528, 0.3561, 0.1729], ["N", 0.0209, 0.9209, 0.8519], ["Al", 0.0378, 0.2053, 0.3076], ["N", 0.1655, 0.9489, 0.6357], ["N", 0.8387, 0.6969, 0.135], ["N", 0.5947, 0.0365, 0.9006], ["Al", 0.524, 0.9033, 0.9209], ["Si", 0.6345, 0.1059, 0.4007], ["N", 0.9396, 0.3072, 0.3987], ["Al", 0.4817, 0.6441, 0.3939], ["N", 0.3184, 0.6468, 0.3585], ["N", 0.5095, 0.6196, 0.2285], ["Si", 0.54, 0.3898, 0.7903], ["N", 0.1226, 0.5528, 0.7003], ["Si", 0.8933, 0.59, 0.3922], ["Si", 0.2186, 0.2786, 0.434], ["Si", 0.0362, 0.6296, 0.6134], ["Al", 0.1645, 0.4592, 0.0387], ["Si", 0.093, 0.2252, 0.6484], ["Si", 0.9011, 0.426, 0.8916], ["N", 0.1528, 0.4229, 0.4479], ["Al", 0.8843, 0.8287, 0.0495], ["N", 0.8017, 0.9699, 0.0946], ["N", 0.7237, 0.8741, 0.6168], ["Al", 0.8617, 0.3704, 0.679], ["Al", 0.2785, 0.8136, 0.2981], ["N", 0.8632, 0.7249, 0.8958], ["N", 0.0342, 0.8638, 0.0992], ["N", 0.6424, 0.8221, 0.2234], ["Si", 0.1007, 0.0002, 0.7588], ["N", 0.6081, 0.2902, 0.8711], ["N", 0.7913, 0.4486, 0.9883], ["N", 0.1722, 0.2938, 0.062], ["N", 0.9644, 0.0546, 0.2712], ["Si", 0.0388, 0.8108, 0.4209]]}, "run_times": ["r²SCAN and HSE06 on the channel's crystal in our DFT code (4 atoms): 11 s on 16 vCPUs (Intel Xeon).", "melt, quench and vibrations of the glass with PET-MAD, 6 runs (130 atoms): 1,259 to 3,785 s each on 4 vCPUs (AMD EPYC, Intel Xeon).", "r²SCAN relaxation of the glass in our DFT code, 5 runs (130 atoms): 117 to 394 s each on 16 vCPUs (AMD EPYC, Intel Xeon).", "levels of the glass in our DFT code, once with HSE06 and twice with dielectric-dependent PBE0, 5 runs (130 atoms): 137 to 277 s each on 16 vCPUs (AMD EPYC, Intel Xeon).", "r²SCAN relaxation of the glass in our DFT code, with no result: 255 s on 16 vCPUs (Intel Xeon).", "melt and quench of the insulator on the channel with PET-MAD, 10 runs (317 atoms): 1,674 to 2,079 s each on 16 vCPUs (AMD EPYC).", "r²SCAN relaxation of the stack in our DFT code, 10 runs (407 atoms): 383 to 611 s each on 16 vCPUs (AMD EPYC, Intel Xeon)."]}